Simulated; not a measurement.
{"formula": "Mg2Ag9Zn", "space_group": "P4/mmm", "property": "electric field gradients and quadrupole couplings", "method": {"name": "r²SCAN", "program": "dft", "known_error": "In our tests on 74 crystals, 83 quadrupole couplings of various elements lay typically 10% from the measured ones, and within 25% four times in five, though small ones can be far off."}, "notes": ["The gradients are for atoms at rest. Vzz is the tensor's principal value of largest size. A coupling is the size of eQVzz/h, for the isotope's tabulated quadrupole moment Q (Stone, IAEA, INDC(NDS)-0833, 2021). A site's number counts its element's sites in the structure's order."], "caution": "Some of these results are doubtful; see the notes after them.", "values": {"sites": {"Mg": {"Vzz_1e21_V_per_m2": 0.06, "asymmetry": 0.0, "isotope": "25Mg", "quadrupole_coupling_size_MHz": 0.309, "highest_NQR_line_MHz": 0.093}, "Ag1": {"Vzz_1e21_V_per_m2": -2.41, "asymmetry": 0.0}, "Ag2": {"Vzz_1e21_V_per_m2": -3.13, "asymmetry": 0.03}, "Ag3": {"Vzz_1e21_V_per_m2": -3.56, "asymmetry": 0.0}, "Ag4": {"Vzz_1e21_V_per_m2": -2.96, "asymmetry": 0.01}, "Zn": {"Vzz_1e21_V_per_m2": -0.34, "asymmetry": 0.0, "Vzz_axis": "along c", "isotope": "67Zn", "quadrupole_coupling_size_MHz": 0.999, "highest_NQR_line_MHz": 0.3}}}, "structure": {"cell": {"a": 4.095, "c": 12.273}, "sites": [["Mg", "2g", 0, 0, 0.3305], ["Ag", "1c", 0.5, 0.5, 0], ["Ag", "2e", 0, 0.5, 0.5], ["Ag", "2h", 0.5, 0.5, 0.3301], ["Ag", "4i", 0, 0.5, 0.1614], ["Zn", "1a", 0, 0, 0]], "relaxed_in": "r²SCAN", "starting_structure": "a calculated one from the Alexandria database"}, "ground_state": {"method": "r²SCAN", "program": "dft", "energy_above_hull_meV_per_atom": 8, "magnetic_order": "none"}, "notes_on_the_results": {"notes": ["At Zn, a coarser mesh of k-points changes the gradient by 17%.", "At Mg, Ag1, Ag2, Ag3 and Ag4, a coarser mesh of k-points may change the gradient by up to a quarter, or by 0.04 × 10²¹ V/m² where it is small."]}, "run_times": {"this_property": ["r²SCAN single point with electric field gradients (12 atoms, 968 k-points): 12 s on 16 vCPUs (AMD EPYC).", "r²SCAN single point with electric field gradients (12 atoms, 432 k-points): 45 s on 4 vCPUs (Intel Xeon).", "Together these used 6.2 vCPU-minutes."]}}